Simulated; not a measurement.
{"formula": "ScZr3F15", "space_group": "R-3c", "property": "band gap under pressure", "method": {"name": "r²SCAN, from cells of slightly less and more volume with the shape and atoms relaxed, at 0 K", "program": "dft", "known_error": "In our tests of r²SCAN on nine mostly stiff crystals without moments, the gap's dE/d ln V was on average 1.0 eV from the measured one and its dE/dP 7 meV per GPa, though a soft crystal's error per GPa can be many times that."}, "notes": ["The remaining notes are on the crystal's structure and ground state.", "The gap of a halide in r²SCAN is typically 25 to 35% too narrow, by our tests."], "caution": "Some of these results are doubtful; see the notes after them.", "values": {"gap_slope_with_pressure_meV_per_GPa": 36.2, "gap_slope_with_log_volume_eV": -3.59, "least_direct_gap_slope_with_log_volume_eV": null, "hydrostatic_bulk_modulus_GPa": 99.2}, "structure": {"cell": {"a": 12.08, "c": 11.095}, "sites": [["Sc", "6a", 0, 0, 0.25], ["Zr", "18e", 0.4308, 0, 0.25], ["F", "18e", 0.7088, 0, 0.25], ["F", "36f", 0.0547, 0.4783, 0.6235], ["F", "36f", 0.077, 0.1584, 0.1448]], "relaxed_in": "r²SCAN", "starting_structure": "a guess, made by putting other elements into another crystal's structure, and relaxing or resizing it with learned potentials"}, "ground_state": {"method": "r²SCAN", "program": "dft", "energy_above_hull_meV_per_atom": 0, "band_gap_eV": 6.3, "magnetic_order": "none"}, "notes_on_the_results": {"notes": ["With 2% less and more volume (steps of 0.02 in ln V), and the shape and atoms relaxed, the pressure changes by +2.00 and −1.97 GPa, which is a bulk modulus of 99.2 GPa. Each 1% of volume changes a by 0.40% and c by 0.20%.", "The r²SCAN gap changes by +68 meV when squeezed and by −76 meV when stretched, so dE/d ln V is −3.59 eV and dE/dP is 36.2 meV per GPa.", "The least direct gap changes by +63 meV when squeezed and by −71 meV when stretched. Those make no single slope. The squeezed side alone gives a dE/d ln V of −3.14 eV and the stretched side −3.56, and neither counts as a result."]}, "run_times": {"this_property": ["r²SCAN relaxation in a fixed cell, 5 runs (38 atoms, 100 k-points): from 14 s (1 step) to 28 s (5 steps) on 16 vCPUs (AMD EPYC), summing to 1.7 min.", "r²SCAN single point with band energies, 3 runs (38 atoms, 3×3×3 k-mesh, bands at 26 k-points): 11 to 14 s each on 16 vCPUs (AMD EPYC), summing to 37 s.", "Together these used 38 vCPU-minutes."]}}